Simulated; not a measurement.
{"formula": "Rb2SrP2O7", "space_group": "C2/c", "property": "Seebeck coefficient against doping and temperature", "of": {"carriers": "electrons"}, "method": {"name": "Boltzmann equation at a constant relaxation time, on r²SCAN's bands with spin–orbit coupling", "program": "The DFT code and BoltzTraP2 26.3.1", "known_error": "In our only tests with gaps over 1 eV in r²SCAN, on three oxides and TiCoSb, whose gaps reach 2.2 eV, it fell short of all 14 measured coefficients, typically by a third. Our checks add no k-points between the lines that a note describes, so a value can occasionally be off by several times what they show, above all where many bands cross near an edge, as in a supercell."}, "notes": ["Each mass is that of one parabolic band with as many electrons and the same conductivity or Seebeck coefficient.", "The values without an axis are for grains of all orientations side by side. In so low a symmetry the axes are the conductivity's principal ones, which are found anew at each doping and temperature.", "While one sign of carrier conducts, the coefficient depends on how the relaxation time changes with energy, and not on its length. The second set of values has scattering in proportion to the density of states, which in doped crystals missed measurements by more, nearly always falling short, and sometimes had the wrong sign.", "The highest power factor is sought among the dopings of 10¹⁷ to 10²¹ per cm³ that give the coefficient the carriers' own sign, and leave the Fermi level within 0.5 eV of the gap.", "Doping only moves the Fermi level in the static crystal's bands, which is crude at 10²¹ per cm³. Phonon drag and polarons are left out, and whether the crystal can be so doped or so heated isn't calculated.", "The remaining notes are on the crystal's structure and ground state.", "The gap in r²SCAN is typically 20 to 30% too narrow, by our tests."], "caution": "Some of these results are doubtful; see the notes after them.", "structure": {"cell": {"a": 10.293, "b": 5.884, "c": 13.477, "beta": 107.02}, "sites": [["Rb", "8f", 0.149, 0.2182, 0.6664], ["Sr", "4c", 0.25, 0.25, 0], ["P", "8f", 0.0268, 0.2743, 0.3648], ["O", "4e", 0, 0.1575, 0.25], ["O", "8f", 0.1007, 0.5023, 0.8643], ["O", "8f", 0.115, 0.3058, 0.1234], ["O", "8f", 0.1103, 0.0943, 0.4357]], "relaxed_in": "r²SCAN", "starting_structure": "a measured one from the Crystallography Open Database"}, "values": {"net_doping_per_cm3": [1e+18, 1e+19, 1e+20, 1e+21], "seebeck_coefficient_microvolt_per_K": {"300 K": [-400, -209, -66, null], "600 K": [-490, -294, -121, null], "900 K": [-543, -346, -162, null]}, "seebeck_coefficient_with_scattering_by_density_of_states_microvolt_per_K": {"300 K": [-356, -169, -43, null], "600 K": [-443, -249, -86, null], "900 K": [-495, -299, -121, null]}, "seebeck_coefficient_by_axis_microvolt_per_K": {"best conducting": {"300 K": [-400, -209, -67, null], "600 K": [-490, -294, -121, null], "900 K": [-543, -346, -162, null]}, "second": {"300 K": [-400, -209, -66, null], "600 K": [-490, -294, -121, null], "900 K": [-543, -346, -162, null]}, "third": {"300 K": [-400, -209, -66, null], "600 K": [-490, -294, -121, null], "900 K": [-543, -346, -162, null]}}, "conductivity_over_relaxation_time_1e18_per_ohm_m_s": {"300 K": [0.058, 0.57, 5.5, null], "600 K": [0.056, 0.56, 5.5, null], "900 K": [0.055, 0.55, 5.4, null]}, "conductivity_over_relaxation_time_by_axis_1e18_per_ohm_m_s": {"best conducting": {"300 K": [0.061, 0.61, 5.9, null], "600 K": [0.06, 0.6, 5.8, null], "900 K": [0.059, 0.58, 5.7, null]}, "second": {"300 K": [0.056, 0.56, 5.4, null], "600 K": [0.055, 0.55, 5.3, null], "900 K": [0.054, 0.54, 5.2, null]}, "third": {"300 K": [0.055, 0.55, 5.3, null], "600 K": [0.054, 0.54, 5.2, null], "900 K": [0.053, 0.53, 5.1, null]}}, "fermi_level_above_the_conduction_band_bottom_eV": {"300 K": [-0.05, 0.01, 0.16, null], "600 K": [-0.16, -0.04, 0.14, null], "900 K": [-0.29, -0.11, 0.12, null]}, "conductivity_mass_in_electron_masses": {"300 K": [0.49, 0.49, 0.51, null], "600 K": [0.5, 0.5, 0.52, null], "900 K": [0.51, 0.51, 0.53, null]}, "seebeck_mass_in_electron_masses": {"300 K": [0.48, 0.48, 0.49, null], "600 K": [0.49, 0.49, 0.49, null], "900 K": [0.49, 0.49, 0.49, null]}, "highest_power_factor_over_relaxation_time_1e10_W_per_m_K2_s": {"300 K": 2.9, "600 K": 8.0, "900 K": 14}, "doping_at_that_power_factor_per_cm3": {"300 K": 3e+19, "600 K": 8e+19, "900 K": 1e+20}, "seebeck_coefficient_at_that_power_factor_microvolt_per_K": {"300 K": -134, "600 K": -133, "900 K": -138}, "gap_of_these_bands_eV": 5.53}, "ground_state": {"method": "r²SCAN", "program": "dft", "energy_above_hull_meV_per_atom": 0, "magnetic_order": "none"}, "notes_on_the_results": {"notes": ["The bands have a gap of 5.53 eV, against a gap of 5.53 eV without spin–orbit coupling.", "The sums count the calculated bands' states within 1.2 eV of the band edges, with BoltzTraP2's limit on the Fermi function's argument (fd._FD_XMAX) set to 60. For the second set, our script finds the mean squared velocity at each energy in bins of 0.005 meV, on up to eight randomly shifted k-meshes.", "BoltzTraP2 interpolated the bands from 897 k-points that symmetry leaves distinct, and misses further points near the edges by about 1 meV. The crystal's lattice planes lie up to 12.9 Å apart, so each k-point near a band edge was put on a line of 16 across the zone, at right angles to those planes. As a check, the sums were repeated with lines of half as many, and with a Fourier series that is smoother from one line to the next, each time with other random shifts. That changes the given tables of Seebeck coefficients and conductivities by 4% or less, with a coefficient's size taken as at least 86 μV/K and at most 500.", "A null Seebeck coefficient at one doping is where the Fermi level would lie over 0.5 eV beyond the gap, which wasn't calculated."]}, "run_times": {"this_property": ["r²SCAN+SOC single point with band energies, 3 runs (24 atoms, 30 k-points): from 23 s (bands at 5 k-points) to 91 s (bands at 65 k-points) on 16 vCPUs (Intel Xeon), summing to 3.2 min.", "r²SCAN+SOC single point with band energies, 4 runs (24 atoms, 30 k-points): from 2.6 min (bands at 205 k-points) to 4.4 min (bands at 206 k-points) on 16 vCPUs (Intel Xeon), summing to 13 min.", "BoltzTraP2, band interpolation and Boltzmann transport, 3 runs (24 atoms, 14 bands): from 23 s (453 irreducible k-points) to 38 s (897 irreducible k-points) on 4 vCPUs (AMD EPYC), summing to 96 s.", "Together these used 4.4 vCPU-hours."]}}